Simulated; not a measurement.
{"formula": "Mn2TaGa", "space_group": "Fm-3m", "property": "plasma frequency and Fermi velocity", "method": {"name": "r²SCAN", "program": "Our DFT code and BoltzTraP2 26.3.1", "known_error": "In our tests on 28 metals, its plasma frequencies missed the measured ones by 13% in the median and were mostly too high, most of all in the magnets Fe and FeSn, at 1.7 and 2.6 times the measured."}, "notes": ["BoltzTraP2 interpolated the bands from 120 irreducible k-points. The sums over the Fermi surface are at 300 K, without spin–orbit coupling. The plasma frequency is Drude's, unscreened. All electrons are taken to have one mean free path λ, which isn't calculated. Correlations that make electrons heavier are left out.", "These are the figures of the magnetic order that is given, and can change much with that order.", "The remaining notes are on the crystal's structure and ground state.", "The magnetic orders were compared without spin–orbit coupling, which is strong on Ta, and can change which is lowest.", "r²SCAN can give a metal moments that are too large, or that the real one lacks, and can choose the wrong order.", "r²SCAN's large moments on Mn made several metals' volumes over 5% too large in our tests."], "values": {"plasma_frequency_eV": 3.97, "rms_fermi_velocity_1e5_m_per_s": 3.53, "resistivity_times_mean_free_path_1e-16_ohm_m2": 11.9, "spin_polarisation_of_current_percent": 14}, "structure": {"cell": {"a": 6.152}, "sites": [["Mn", "8c", 0.25, 0.25, 0.25], ["Ta", "4a", 0, 0, 0], ["Ga", "4b", 0.5, 0.5, 0.5]], "relaxed_in": "r²SCAN", "starting_structure": "a calculated one from the Alexandria database"}, "ground_state": {"method": "r²SCAN", "program": "our DFT code", "energy_above_hull_meV_per_atom": 68, "magnetic_order": "ferrimagnetic"}, "repeats": [{"of": "a sum over the Fermi surface", "report": ["Fermi surface at 300 K, on the structure that our DFT code relaxed, by BoltzTraP2 on VASP's bands in r²SCAN without spin–orbit coupling.", "The plasma frequency is 3.97 eV in all directions. The root-mean-square velocity is 3.54 × 10⁵ m/s.", "With one mean free path for all electrons, the resistivity times that path is 11.9 × 10⁻¹⁶ Ω m² in all directions.", "The mean plasma frequency is 2.99 eV for the majority spin and 2.61 eV for the minority spin, which add in squares. In this sum the two have 0.32 and 0.38 states per eV and atom, with root-mean-square velocities of 3.92 and 3.18 × 10⁵ m/s. With one relaxation time, the current's spin polarisation is 14%, in favour of the majority spin.", "Each run chooses its own uniform k-mesh, which here has 3,375 points, so part of any difference from another run may be the mesh's."], "run_times": {"this_calculation": ["BoltzTraP2, band interpolation and Boltzmann transport, 2 runs (4 atoms, 6 bands): 6 s (56 irreducible k-points) and 6 s (120 irreducible k-points) on 4 vCPUs (AMD EPYC)."]}}], "notes_on_the_results": {"notes": ["The mean plasma frequency is 2.99 eV for the majority spin and 2.61 eV for the minority spin, which add in squares. In these sums the two spins have 0.33 and 0.38 states per eV and atom, with root-mean-square velocities of 3.91 and 3.17 × 10⁵ m/s. With one relaxation time, the current's spin polarisation is 14%, in favour of the majority spin."]}, "run_times": {"this_property": ["Our DFT code, r²SCAN single point with band energies, 3 runs (4 atoms, 15×15×15 k-mesh, spin-polarised): from 23 s (bands at 56 k-points) to 45 s (bands at 120 k-points) on 4 vCPUs (Intel Xeon), summing to 1.8 min.", "BoltzTraP2, band interpolation and Boltzmann transport, 2 runs (4 atoms, 6 bands): 8 s (120 irreducible k-points) and 10 s (56 irreducible k-points) on 4 vCPUs (AMD EPYC).", "Together these used 8.3 vCPU-minutes."]}}